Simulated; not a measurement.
{"material": "amorphous Sb₁₉Se₄₇S₃₄", "family": "selector and phase-change alloys", "design": {"base": "Se", "second": "S", "second_percent": 34, "third": "Sb", "third_percent": 19, "fourth": null, "fourth_percent": 0}, "nominal_atomic_percent": {"S": 34.0, "Sb": 19.0, "Se": 47.0}, "method": "One cell of this glass. A learned potential (a NEP) made a melt of about 100 atoms at 1400 K. The DFT code then cooled it on r²SCAN+rVV10's own forces, from 1200 to 300 K at 14 K/ps under 0.3 GPa, at Γ, with large-core PAW datasets, a cutoff of 300 eV, a smearing of 0.15 eV, steps of 7 fs and a loose convergence of the electrons. It then relaxed the atoms and the volume at 0 K, with its usual datasets. One cell's values scatter about the glass's. The load was chosen to bring six trial glasses near their measured densities when a learned potential cooled them. So fast a quench leaves more disorder than a real glass has, and the composition may really crystallise or unmix. The DFT code calculated the cells in r²SCAN+rVV10 at Γ, without spin. A cell counts as relaxed if no force is over 0.15 eV/Å. A learned potential proposes how the ions follow a strain or a field, and directions in which it slides are pinned. That can leave one cell's modulus a fifth too high. The moduli are Voigt's averages, an upper bound. Neighbours are counted within 0.4 Å of the sum of their covalent radii but not across four-membered rings, and their means are over the atoms. The mean bond length averages each kind of bond's median. The formation energy is from the elements' crystals, in the same build and at the same cutoff but on their own k-meshes, with no correction. The electrons' responses are plain r²SCAN's. ε∞ and the Born charges are by perturbation theory, on a shifted 2×2×2 mesh. The spectrum is the DFT code's, of independent electrons on a 2×2×2 mesh, with the empty bands raised by HSE06's shift. Tauc's line is fitted where α is 100,000 to 400,000 per cm. The index is at 1550 nm, from that spectrum alone. The index leaves out the defects' absorption, below the Tauc gap or under 0.25 eV in r²SCAN. From that cut up to the foot of the range of Tauc's fit, or to 0.2 eV above the cut if that is higher, ε₂ is capped by a curve of Tauc's form, (1 − cut/E)², which is scaled to meet the spectrum there, so that ε₂ falls to zero with no step. That shape is a choice. The cut, and the share of ε₂ that the cap keeps, are the whole glass's. A nearly gapless cell's index can be a fifth from the others'. In plain r²SCAN this cell's gap is 1.57 eV at Γ, but 1.45 eV on the spectrum's mesh, so a gap at Γ overstates its band gap.", "check_against_measurements": "None of these values has been checked against measurements.", "atoms_in_the_cell": {"S": 35, "Sb": 20, "Se": 48}, "density_g_per_cm3": 4.037, "youngs_modulus_gpa": null, "mean_coordination": 2.194, "mean_bond_length_angstrom": 2.408, "formation_energy_ev_per_atom": -0.04, "static_dielectric_constant": 10.013, "refractive_index": 2.631, "tauc_gap_ev": null, "bulk_modulus_gpa": null, "shear_modulus_gpa": null, "electronic_dielectric_constant": 7.251, "hse06_gap_between_levels_at_gamma_ev": 2.122, "failures": [], "structure_relaxed_by_dft": {"cubic_cell_side_angstrom": 14.458, "positions_angstrom": {"S": [[5.864, 5.835, 3.636], [2.406, 3.923, 6.315], [12.118, 10.286, 12.061], [6.59, 2.73, 1.825], [5.301, 2.111, 6.148], [12.552, 13.704, 10.848], [13.263, 3.453, 6.437], [5.657, 6.894, 13.011], [8.606, 10.371, 4.0], [14.168, 9.782, 7.99], [7.397, 12.038, 10.921], [10.458, 14.354, 7.232], [3.917, 13.5, 4.033], [12.278, 6.616, 13.096], [1.386, 8.862, 8.687], [12.788, 3.984, 1.364], [3.522, 13.677, 10.586], [10.509, 9.536, 11.104], [0.684, 3.464, 9.656], [5.009, 1.597, 2.439], [13.766, 13.269, 7.625], [6.038, 13.198, 7.065], [7.044, 13.11, 1.882], [3.688, 4.642, 0.985], [11.849, 5.837, 4.388], [0.968, 4.731, 13.528], [4.169, 4.132, 11.493], [3.997, 13.49, 0.358], [10.991, 7.875, 7.352], [0.061, 7.173, 5.683], [10.933, 8.724, 1.162], [1.696, 4.115, 0.891], [3.493, 0.728, 13.739], [11.694, 5.969, 7.663], [6.977, 9.188, 4.469]], "Sb": [[10.812, 5.078, 2.272], [6.106, 9.59, 2.133], [7.763, 4.589, 10.879], [14.117, 4.946, 4.634], [6.607, 8.959, 11.998], [0.201, 12.738, 9.895], [3.502, 6.199, 2.968], [1.867, 6.856, 7.253], [0.764, 2.379, 7.378], [1.863, 13.007, 1.47], [10.204, 8.498, 3.515], [12.292, 4.19, 13.425], [8.616, 7.349, 7.783], [6.25, 14.402, 3.827], [13.155, 9.607, 1.727], [4.7, 11.067, 6.747], [0.512, 11.546, 6.362], [9.1, 1.834, 13.9], [0.171, 7.135, 13.618], [10.437, 10.806, 8.95]], "Se": [[4.323, 3.87, 9.319], [3.799, 6.284, 11.997], [8.885, 1.413, 11.304], [9.697, 12.684, 6.023], [8.407, 3.45, 4.613], [3.56, 2.647, 4.873], [12.312, 5.946, 9.808], [13.902, 0.985, 13.879], [8.181, 9.875, 8.068], [4.982, 9.225, 9.961], [4.001, 11.318, 4.212], [0.546, 12.562, 13.701], [6.635, 2.559, 14.054], [9.308, 13.148, 2.223], [10.121, 2.742, 3.155], [12.379, 9.872, 4.168], [4.635, 7.045, 9.139], [8.652, 1.194, 7.606], [3.804, 8.486, 1.8], [9.954, 3.299, 10.405], [9.688, 4.355, 13.827], [12.008, 0.339, 0.756], [6.656, 3.894, 8.632], [1.637, 0.409, 10.346], [7.851, 7.816, 1.221], [6.893, 5.669, 1.703], [2.612, 12.274, 7.652], [4.666, 0.574, 11.906], [0.786, 0.31, 4.367], [12.694, 13.174, 2.306], [12.874, 1.201, 11.757], [4.843, 0.508, 7.647], [1.304, 1.045, 2.193], [11.336, 11.932, 13.487], [3.669, 8.102, 5.696], [9.028, 12.887, 9.695], [0.056, 7.308, 1.748], [9.671, 14.273, 4.177], [8.845, 6.906, 10.33], [9.23, 11.102, 14.024], [7.75, 12.671, 13.011], [12.885, 0.026, 4.241], [1.404, 10.351, 14.068], [9.371, 3.25, 6.739], [2.878, 9.873, 12.3], [4.968, 10.744, 13.06], [5.424, 6.999, 6.873], [0.204, 5.627, 9.659]]}}, "notes_on_the_results": {"why_null": "Values of tauc_gap_ev that aren't known to be sound are left out. Values of youngs_modulus_gpa, bulk_modulus_gpa and shear_modulus_gpa that aren't known to be sound are left out."}, "run_times": ["melt and quench on a learned NEP in LAMMPS, and an anneal on PET-MAD-S 1.6, of which only 4 hot melts are used here, 6 runs (97 to 103 atoms): 668 to 803 s each on 4 vCPUs (AMD EPYC, Intel Xeon).", "r²SCAN+rVV10 dynamics in the DFT code, for one of a quench's four stages, 16 runs (97 to 103 atoms): 248 to 558 s each on one H100.", "r²SCAN+rVV10 relaxation, 4 runs (97 to 103 atoms): 118 to 965 s each on 8 vCPUs (AMD EPYC, Intel Xeon).", "r²SCAN optical spectrum and HSE06 levels in the DFT code, 4 runs (97 to 103 atoms): 160 to 375 s each on 16 vCPUs (AMD EPYC, Intel Xeon).", "r²SCAN+rVV10 elastic constants in the DFT code, with the ions' moves proposed by the learned potential PET-MAD-S 1.6, 4 runs (97 to 103 atoms): 169 to 353 s each on 16 vCPUs (AMD EPYC, Intel Xeon).", "r²SCAN response to a field in the DFT code, 4 runs (97 to 103 atoms): 18 to 24 s each on one H100.", "r²SCAN+rVV10 force constants in the DFT code, along moves proposed by the learned potential PET-MAD-S 1.6, 4 runs (97 to 103 atoms): 174 to 906 s each on 16 vCPUs (Intel Xeon)."]}